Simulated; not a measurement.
{"series": "Guests put into the same voids of amorphous Ru₅₀Ta₅₀, in which only the guest changes", "guest": "Sn", "host": "amorphous Ru₅₀Ta₅₀", "what": "One extra Sn atom, put in turn into each cell's roomiest void and the roomiest that lies 4.5 Å or more from that, and the lowest way that was found out of the place in which it comes to rest. That can be the site of a host atom, which it has pushed away. These are single hops, often uphill or with neighbours moving too, and not a path across the film.", "method": "Plane-wave PAW DFT in our DFT code, in neutral cells at the host's own lattice, with a Gaussian smearing of 0.1 eV and no vibrational terms. r²SCAN relaxed the atoms to about 0.025 eV/Å, and ran climbing-image elastic bands to 0.06, at the one k-point (¼, ¼, ¼) and without the program's default test that a top has only one unstable direction. Its energies are single points with a search for lower electronic states, on a shifted 2×2×2 mesh, with a smooth cutoff centred on 510 eV, and are extrapolated to no smearing. PBEsol and RPBE have the same structures, scaled to the host's volume in that functional, with no relaxation or search of their own, so a very low barrier can come out negative. They start from r²SCAN's state, or for a foreign guest from V to Ni afresh, with a moment on it.", "search": "The learned potential PET-MAD-S 1.6 let the guest fall, up to six times, to any lower state that it found within 2 Å or behind a barrier under 0.3 eV. It then pulled it in up to 16 directions until it rested in a well 2 Å or more away, and relaxed up to six of those paths. r²SCAN ran up to four of the lowest. From r²SCAN's start, another learned potential then made bands to up to 32 points around the guest, and r²SCAN ran up to three of the lowest. Where r²SCAN met a lower start, both searches proposed again from there, for up to six rounds in all. r²SCAN's lowest band from the last start that moves the guest 1.8 Å or more is given, with any that ends in a well preferred.", "definitions": "The solution energy is the cell's with the guest, less the host's and that of an atom of the guest's element. Where the host relaxed to a lower state once the guest was taken out, that state is the reference (host_settled_by_eV). The barrier is the path's top over its start, and the top over the element is the sum of those two. Any settling of the glass along the path counts in its top and end. An element's reference is its crystal, relaxed in each functional: white (β) Sn. A rate is (kT/h) exp(−barrier/kT), with that prefactor assumed, for a guest that is already at the start. It ignores the hop back, and so is no rate of diffusion. Neighbours lie within 0.45 Å of the sum of the two covalent radii. Charges and volumes are Bader's, and are null where the program warned of unstable basins at or beside the guest, and for Be, whose charges proved erratic. Moments are Hirshfeld's, and in a host that is otherwise no magnet a small one on the cell alone may be an artefact. atoms_near lists those within 3.6 Å of the guest, by their x, y and z from it in Å. band is at the one k-point, and gives each image's distance of the guest from its start in Å, and its energy in eV. Of the other bands, an unfinished one was usually stopped as too high, so its top is no saddle, and one to no well ends under 0.05 eV below its top. band's_warnings are the program's own codes. estimated_change_at_a_relaxed_volume_eV comes from the pressures and the bulk modulus, and isn't included in any value.", "lab_check": "This missed its check. In 16 scored cases in glasses of metals alone, the main method's mean barrier was on average 48% from the measured activation energy of diffusion (Hahn et al., 1987; Dörner and Mehrer, 1991; Sharma et al., 1994; Faupel et al., 2003; Rigoni et al., 2024), and too low in all, where our mark was 20%. So these single hops' barriers and rates shouldn't be taken for those of long-range diffusion. Changes between guests in one glass were off by a mean of 0.18 eV, or 65% of their measured size, and 8 of the 8 over 0.3 eV had the right sign. Ag's mean barrier in CuZr was 32% over a doubtful measurement that we had set aside beforehand. No solution energy was checked.", "known_errors": "Sites differ, so in nitrides and carbides a case's mean solution energy has a standard error of about 0.24 eV (34% of its typical size), and its mean barrier one of 0.23 eV (18%). In other hosts those are 0.16 eV (26%) and 0.18 eV (16%). A missed path leaves a barrier too high, and a missed site leaves a solution energy too high and usually its barrier too low. A settling of the glass that no run exposed counts as binding, and leaves a solution energy too low. The later rounds of the search lowered the first round's top by over 0.1 eV in 161 of 791 voids. In 5% of hops the motion across the top is chiefly the host's, so the barrier of the guest's own step may differ. In 15 cases, a search twice as hard from another seed moved 90 solution energies by a mean of 0.24 eV (31% of their mean size): 22 down and 14 up by over 0.1 eV, and at worst by 2.0. It moved 88 barriers by a mean of 0.29 eV (22% of their mean size): 22 down and 24 up by over 0.1 eV, and at worst by 2.5. It moved those 15 cases' mean barriers by a mean of 0.16 eV (12% of their mean size). Going from the one k-point to the mesh moved 1309 barriers of voids and vacancies by a mean of 0.05 eV (5% of their mean size), and a 3×3×3 mesh then moved 16 voids' barriers by a mean of 0.02 eV (1% of their mean size). VASP's r²SCAN, on the same structures, differed from 23 barriers by a mean of 0.005 eV (0.5% of their mean size). The test of a top's order left 13 voids' barriers unchanged, 12 of them in metallic glasses. Three more, in trial cells of nitrides, gave no comparison, as the repeat found a lower start. No larger cell was tried.", "the_host": {"cells": "3 periodic cells with no surface, chosen from four or five for a low energy and no strong Bragg peak, though so small a cell can be partly ordered or demixed. Learned potentials quenched them from the melt (NEP89, under 1 GPa, at about 9 K/ps; PET-MAD-S 1.6 at about 60 and 70 K/ps). The learned PET-MAD-S 1.6 annealed each briefly and kept whichever of 550 or more local disturbances, swaps of unlike atoms among them, lowered it, and r²SCAN relaxed it to about zero stress. Such a glass can still settle further, and a deposited film can be more porous, less pure or crystalline.", "atoms_in_a_cell": {"Ru": 50, "Ta": 50}, "in_r²SCAN_without_spin": {"density_g_cm3": 14.5, "one_cell's_rough_bulk_modulus_GPa": 250, "states_at_the_Fermi_level_per_eV_and_atom": 0.72, "mean_Bader_charges_e": {"Ru": -1.0, "Ta": 1.0}}}, "over_the_voids": {"solution_energy_eV": {"count": 6, "mean": {"r²SCAN": 0.43, "PBEsol": 0.44, "RPBE": 0.54}, "r²SCAN's_range": [-0.71, 1.14], "r²SCAN's_standard_error": 0.26, "methods'_agreement_beyond_0.05_eV": {"on_each_member's_sign": {"agree": 6, "disagree": 0}, "on_each_pair's_order": {"agree": 15, "disagree": 0}}}, "barrier_eV": {"count": 6, "mean": {"r²SCAN": 1.7, "PBEsol": 1.68, "RPBE": 1.55}, "r²SCAN's_range": [0.51, 3.21], "r²SCAN's_standard_error": 0.41, "methods'_agreement_beyond_0.05_eV": {"on_each_member's_sign": {"agree": 6, "disagree": 0}, "on_each_pair's_order": {"agree": 14, "disagree": 1}}}, "top_over_the_element_eV": {"count": 6, "mean": {"r²SCAN": 2.13, "PBEsol": 2.12, "RPBE": 2.09}, "r²SCAN's_range": [1.65, 3.49], "r²SCAN's_standard_error": 0.28, "methods'_agreement_beyond_0.05_eV": {"on_each_member's_sign": {"agree": 6, "disagree": 0}, "on_each_pair's_order": {"agree": 9, "disagree": 0, "too_close_to_tell": 6}}}}, "voids": [{"cell": 1, "solution_energy_eV": {"r²SCAN": 0.47, "PBEsol": 0.46, "RPBE": 0.57}, "barrier_eV": {"r²SCAN": 1.57, "PBEsol": 1.44, "RPBE": 1.36}, "top_over_the_element_eV": {"r²SCAN": 2.04, "PBEsol": 1.9, "RPBE": 1.93}, "end_over_start_eV": {"r²SCAN": 0.66, "PBEsol": 0.54, "RPBE": 0.59}, "log10_of_the_hop's_rate_per_s": {"100 °C": {"r²SCAN": -8.3, "PBEsol": -6.6, "RPBE": -5.5, "spread": 2.8}, "400 °C": {"r²SCAN": 1.4, "PBEsol": 2.4, "RPBE": 2.9, "spread": 1.5}}, "in_r²SCAN": {"start's_distance_from_the_void_Å": 1.0, "at_the_start": {"neighbours": {"Ru": {"count": 7, "shortest_Å": 2.63, "mean_Å": 2.85}, "Ta": {"count": 5, "shortest_Å": 2.78, "mean_Å": 2.94}}, "charge_e": -0.01, "volume_Å³": 17.5, "moment_μB": 0.0, "atoms_near": "Ru -2.27 -1.26 0.41; Ru -0.64 -1.42 -2.18; Ru 1.86 -1.81 0.70; Ta 0.08 1.99 -1.94; Ru -1.18 1.02 2.31; Ta 0.69 2.50 1.01; Ru 1.66 0.38 2.28; Ta -0.27 -1.47 2.45; Ta 1.79 -0.52 -2.33; Ru 2.76 1.07 -0.55; Ta -0.38 -3.25 -0.02; Ru -2.60 0.40 -1.99"}, "host_atoms_displaced_over_1_Å_at_the_start": {"Ru": 1, "Ta": 1}, "rise_in_the_cell's_pressure_on_insertion_GPa": 3.32, "estimated_change_at_a_relaxed_volume_eV": {"solution_energy": -0.22, "barrier": -0.13}, "at_the_top": {"neighbours": {"Ru": {"count": 4, "shortest_Å": 2.67, "mean_Å": 2.74}, "Ta": {"count": 7, "shortest_Å": 2.88, "mean_Å": 3.17}}, "charge_e": 0.03, "volume_Å³": 20.2, "moment_μB": 0.0, "atoms_near": "Ru -0.87 -2.27 1.10; Ru -1.27 0.77 -2.31; Ru 0.86 -1.08 -2.38; Ru 0.63 1.28 2.41; Ta 1.25 -1.25 2.27; Ta 1.23 1.86 -1.85; Ta -2.24 2.05 -0.17; Ta -1.72 -0.35 2.63; Ta 1.08 -2.97 -0.49; Ta 2.14 2.66 0.71; Ru 3.16 -1.48 0.35; Ta -3.26 -1.30 0.35"}, "moving_most_across_the_top": "Ru, 2.7 Å from the guest", "at_the_end": {"neighbours": {"Ru": {"count": 4, "shortest_Å": 2.72, "mean_Å": 2.75}, "Ta": {"count": 7, "shortest_Å": 2.9, "mean_Å": 2.97}}, "charge_e": -0.21, "volume_Å³": 19.1, "moment_μB": 0.0}, "jump_Å": 2.15, "neighbours_left_behind": 5, "other_atoms_that_moved_over_1_Å": ["Ru 2.4", "Ru 1.6", "Ta 1.3", "Ru 1.2"], "band": [[0.0, 0.0], [0.1, 0.1], [0.3, 0.44], [0.7, 1.03], [1.0, 1.39], [1.2, 1.46], [1.5, 1.5], [1.6, 1.36], [1.8, 1.03], [2.0, 0.79], [2.1, 0.73]], "other_bands'_tops_eV": ["1.70", "1.83 (unfinished)", "2.16 (unfinished)", "2.94 (unfinished)", "3.69 (unfinished)"], "moved_with_spin": false, "rise_in_the_cell's_pressure_from_start_to_top_GPa": 0.89}}, {"cell": 1, "took_the_site_of_a_host_atom": "Ru", "solution_energy_eV": {"r²SCAN": 0.28, "PBEsol": 0.2, "RPBE": 0.35}, "barrier_eV": {"r²SCAN": 3.21, "PBEsol": 3.45, "RPBE": 3.09}, "top_over_the_element_eV": {"r²SCAN": 3.49, "PBEsol": 3.66, "RPBE": 3.44}, "end_over_start_eV": {"r²SCAN": -0.17, "PBEsol": -0.04, "RPBE": -0.09}, "log10_of_the_hop's_rate_per_s": {"100 °C": {"r²SCAN": -30.4, "PBEsol": -33.7, "RPBE": -28.8, "spread": 4.9}, "400 °C": {"r²SCAN": -10.9, "PBEsol": -12.7, "RPBE": -10.0, "spread": 2.7}}, "in_r²SCAN": {"start's_distance_from_the_void_Å": 1.8, "at_the_start": {"neighbours": {"Ru": {"count": 6, "shortest_Å": 2.75, "mean_Å": 2.94}, "Ta": {"count": 7, "shortest_Å": 2.74, "mean_Å": 3.03}}, "charge_e": -0.14, "volume_Å³": 18.9, "moment_μB": 0.0, "atoms_near": "Ta -2.72 -0.33 -0.18; Ru 2.68 -0.41 -0.47; Ta 1.68 2.12 -0.48; Ru -1.20 -0.34 -2.47; Ru -1.07 -1.47 2.13; Ta 1.04 -2.49 0.87; Ru 1.13 -2.19 -1.79; Ru 0.40 2.46 1.85; Ta -1.37 2.83 -0.21; Ta -1.69 1.19 2.38; Ru -1.41 -2.65 -1.08; Ta 2.31 0.58 2.25; Ta 1.49 0.23 -2.91; Ru -0.25 2.39 -2.59"}, "host_atoms_displaced_over_1_Å_at_the_start": {"Ru": 2}, "rise_in_the_cell's_pressure_on_insertion_GPa": 3.21, "estimated_change_at_a_relaxed_volume_eV": {"solution_energy": -0.2, "barrier": -0.26}, "at_the_top": {"neighbours": {"Ru": {"count": 5, "shortest_Å": 2.57, "mean_Å": 2.85}, "Ta": {"count": 6, "shortest_Å": 2.8, "mean_Å": 2.99}}, "charge_e": -0.06, "volume_Å³": 18.8, "moment_μB": 0.0, "atoms_near": "Ru -1.10 1.35 1.88; Ru -0.19 -2.37 1.10; Ta 0.05 1.06 -2.59; Ta 2.72 0.56 -0.62; Ru 0.79 2.74 -0.24; Ta 1.05 -2.05 -1.73; Ru -1.46 -1.52 -2.26; Ru 2.40 -1.88 0.50; Ta -1.88 2.45 -0.28; Ta -2.79 -1.41 0.18; Ta -1.16 -0.85 2.82; Ru -2.70 0.61 -1.87"}, "moving_most_across_the_top": "Ru, 2.6 Å from the guest", "at_the_end": {"neighbours": {"Ru": {"count": 6, "shortest_Å": 2.67, "mean_Å": 2.91}, "Ta": {"count": 6, "shortest_Å": 2.77, "mean_Å": 2.89}}, "charge_e": -0.28, "volume_Å³": 18.6, "moment_μB": 0.0}, "jump_Å": 2.77, "neighbours_left_behind": 8, "other_atoms_that_moved_over_1_Å": ["Ru 2.8"], "band": [[0.0, 0.0], [0.3, 1.15], [0.8, 2.59], [1.5, 2.61], [1.6, 2.53], [2.2, 2.42], [2.6, 3.18], [2.7, 1.99], [2.8, 0.2], [2.8, -0.09], [2.8, -0.05]], "band's_warnings": ["neb_end_point"], "other_bands'_tops_eV": ["3.24", "3.30", "3.30", "3.45 (unfinished)", "3.54 (unfinished)", "4.38 (unfinished)"], "moved_with_spin": false, "rise_in_the_cell's_pressure_from_start_to_top_GPa": 1.63}}, {"cell": 2, "took_the_site_of_a_host_atom": "Ta", "solution_energy_eV": {"r²SCAN": -0.71, "RPBE": -0.47}, "barrier_eV": {"r²SCAN": 2.56, "PBEsol": 2.41, "RPBE": 2.27}, "top_over_the_element_eV": {"r²SCAN": 1.85, "PBEsol": 1.77, "RPBE": 1.8}, "end_over_start_eV": {"r²SCAN": 0.22, "PBEsol": 0.28, "RPBE": 0.21}, "log10_of_the_hop's_rate_per_s": {"100 °C": {"r²SCAN": -21.6, "PBEsol": -19.7, "RPBE": -17.7, "spread": 3.9}, "400 °C": {"r²SCAN": -6.0, "PBEsol": -4.9, "RPBE": -3.8, "spread": 2.2}}, "in_r²SCAN": {"start's_distance_from_the_void_Å": 1.9, "at_the_start": {"neighbours": {"Ru": {"count": 5, "shortest_Å": 2.67, "mean_Å": 2.86}, "Ta": {"count": 7, "shortest_Å": 2.88, "mean_Å": 3.09}}, "charge_e": -0.03, "volume_Å³": 19.2, "moment_μB": 0.0, "atoms_near": "Ru -1.35 0.95 2.10; Ru 2.41 -1.30 0.04; Ru -0.67 1.12 -2.55; Ta 0.91 -0.90 -2.58; Ta -2.88 -0.10 0.27; Ru 0.81 2.51 1.26; Ta 2.47 1.35 -0.93; Ru -1.65 -1.60 -2.10; Ta -0.88 -1.63 2.54; Ta 0.30 -3.14 -0.34; Ta 1.47 0.42 2.89; Ta 0.23 3.09 -1.19; Ru -2.12 -2.63 0.41; Ru -2.46 2.40 -0.97"}, "host_atoms_displaced_over_1_Å_at_the_start": {"Ru": 1, "Ta": 2}, "rise_in_the_cell's_pressure_on_insertion_GPa": 3.06, "estimated_change_at_a_relaxed_volume_eV": {"solution_energy": -0.2, "barrier": -0.16}, "at_the_top": {"neighbours": {"Ru": {"count": 3, "shortest_Å": 2.54, "mean_Å": 2.81}, "Ta": {"count": 5, "shortest_Å": 2.68, "mean_Å": 2.99}}, "charge_e": -0.1, "volume_Å³": 21.0, "moment_μB": 0.0, "atoms_near": "Ru 1.68 1.84 0.43; Ta -2.21 -1.10 -1.04; Ta -0.11 -2.47 1.48; Ru -0.78 2.79 0.17; Ta 2.16 -0.37 1.90; Ru -1.74 1.41 -1.99; Ta 0.90 2.14 -2.10; Ta 1.30 -1.62 -2.66; Ru -0.92 -0.29 3.24; Ta 3.14 0.50 -1.56; Ru 0.57 1.83 2.99; Ta -1.89 1.93 2.33"}, "moving_most_across_the_top": "the guest", "at_the_end": {"neighbours": {"Ru": {"count": 7, "shortest_Å": 2.64, "mean_Å": 2.86}, "Ta": {"count": 6, "shortest_Å": 2.83, "mean_Å": 3.07}}, "charge_e": 0.06, "volume_Å³": 17.8, "moment_μB": 0.0}, "jump_Å": 2.95, "neighbours_left_behind": 8, "other_atoms_that_moved_over_1_Å": ["Ta 2.9"], "band": [[0.0, 0.0], [0.2, 0.77], [0.2, 1.87], [0.3, 1.7], [1.5, 2.57], [2.4, 2.03], [2.6, 2.11], [2.9, 2.16], [3.0, 1.99], [3.0, 0.47], [3.0, 0.11]], "other_bands'_tops_eV": ["2.68", "3.14 (unfinished)", "4.48 (unfinished)"], "moved_with_spin": false, "rise_in_the_cell's_pressure_from_start_to_top_GPa": 1.08}}, {"cell": 2, "took_the_site_of_a_host_atom": "Ta", "doubts": ["Some of these results are doubtful; see the notes after them."], "solution_energy_eV": {"r²SCAN": 0.78, "PBEsol": 0.81, "RPBE": 0.9}, "barrier_eV": {"r²SCAN": 1.08, "PBEsol": 1.13, "RPBE": 1.01}, "top_over_the_element_eV": {"r²SCAN": 1.86, "PBEsol": 1.94, "RPBE": 1.91}, "end_over_start_eV": {"r²SCAN": -0.58, "PBEsol": -0.77, "RPBE": -0.59}, "log10_of_the_hop's_rate_per_s": {"100 °C": {"r²SCAN": -1.7, "PBEsol": -2.4, "RPBE": -0.8, "spread": 1.6}, "400 °C": {"r²SCAN": 5.1, "PBEsol": 4.7, "RPBE": 5.6, "spread": 0.9}}, "in_r²SCAN": {"start's_distance_from_the_void_Å": 1.9, "at_the_start": {"neighbours": {"Ru": {"count": 6, "shortest_Å": 2.62, "mean_Å": 2.74}, "Ta": {"count": 5, "shortest_Å": 2.91, "mean_Å": 3.09}}, "charge_e": 0.18, "volume_Å³": 17.2, "moment_μB": 0.0, "atoms_near": "Ru 1.28 -2.28 0.13; Ru 0.43 -0.52 2.57; Ru -1.74 1.96 -0.59; Ru 1.20 -0.31 -2.42; Ru 2.12 1.45 1.26; Ru -1.67 -2.36 -0.06; Ta -1.72 -0.86 -2.19; Ta 1.21 2.53 -0.84; Ta -0.70 2.16 1.91; Ta -2.23 -0.84 2.01; Ru 3.28 -0.13 -0.76; Ta -0.20 1.68 -3.07; Ru -0.04 -2.79 -2.25"}, "host_atoms_displaced_over_1_Å_at_the_start": {"Ru": 1, "Ta": 1}, "rise_in_the_cell's_pressure_on_insertion_GPa": 3.36, "estimated_change_at_a_relaxed_volume_eV": {"solution_energy": -0.24, "barrier": -0.07}, "at_the_top": {"neighbours": {"Ru": {"count": 7, "shortest_Å": 2.69, "mean_Å": 2.85}, "Ta": {"count": 6, "shortest_Å": 2.9, "mean_Å": 3.12}}, "charge_e": 0.17, "volume_Å³": 17.7, "moment_μB": 0.0, "atoms_near": "Ru -0.24 0.48 2.63; Ru 1.89 -1.88 0.53; Ru 0.48 0.60 -2.63; Ru 2.60 0.73 -0.77; Ru -2.37 -1.59 -0.09; Ru -0.50 -2.00 -2.02; Ta -0.70 -2.23 1.71; Ta 0.31 2.75 -0.93; Ta -2.14 0.13 -2.02; Ta 2.48 0.29 1.85; Ru 1.44 2.58 1.29; Ta -2.78 0.05 1.90; Ta 2.14 -1.53 -2.29; Ru -2.32 2.69 -0.50"}, "moving_most_across_the_top": "Ru, 4.6 Å from the guest", "at_the_end": {"neighbours": {"Ru": {"count": 8, "shortest_Å": 2.58, "mean_Å": 2.94}, "Ta": {"count": 5, "shortest_Å": 2.85, "mean_Å": 3.05}}, "charge_e": 0.18, "volume_Å³": 17.5, "moment_μB": 0.0}, "jump_Å": 2.41, "neighbours_left_behind": 5, "other_atoms_that_moved_over_1_Å": ["Ru 2.3", "Ta 2.2", "Ru 2.1", "Ru 1.6", "Ru 1.3", "Ru 1.2", "Ta 1.0"], "band": [[0.0, 0.0], [0.4, 0.63], [0.9, 0.83], [1.1, 1.12], [1.3, 0.91], [1.6, 0.79], [1.8, 0.7], [2.1, 0.24], [2.3, -0.19], [2.4, -0.32], [2.4, -0.45]], "other_bands'_tops_eV": ["1.16", "1.24 (to no well)", "3.86 (unfinished)", "4.20 (unfinished)"], "moved_with_spin": false, "rise_in_the_cell's_pressure_from_start_to_top_GPa": 0.47}, "notes_on_the_results": {"doubts": ["The motion across the top is chiefly that of other atoms, so the barrier of the hopping atom's own step may differ."]}}, {"cell": 3, "took_the_site_of_a_host_atom": "Ta", "solution_energy_eV": {"r²SCAN": 0.62, "PBEsol": 0.68, "RPBE": 0.73}, "barrier_eV": {"r²SCAN": 1.27, "PBEsol": 1.05, "RPBE": 1.09}, "top_over_the_element_eV": {"r²SCAN": 1.89, "PBEsol": 1.73, "RPBE": 1.82}, "end_over_start_eV": {"r²SCAN": 0.54, "PBEsol": 0.31, "RPBE": 0.46}, "log10_of_the_hop's_rate_per_s": {"100 °C": {"r²SCAN": -4.2, "PBEsol": -1.3, "RPBE": -1.8, "spread": 2.9}, "400 °C": {"r²SCAN": 3.7, "PBEsol": 5.3, "RPBE": 5.0, "spread": 1.6}}, "in_r²SCAN": {"start's_distance_from_the_void_Å": 2.0, "at_the_start": {"neighbours": {"Ru": {"count": 5, "shortest_Å": 2.69, "mean_Å": 2.87}, "Ta": {"count": 7, "shortest_Å": 2.72, "mean_Å": 2.95}}, "charge_e": -0.24, "volume_Å³": 18.6, "moment_μB": 0.0, "atoms_near": "Ru 1.23 0.93 -2.20; Ru 0.12 2.15 1.61; Ta 0.46 -2.44 1.13; Ta -2.11 1.14 -1.39; Ru -1.69 -2.16 -0.56; Ta 2.00 -0.13 2.01; Ru -2.45 0.78 1.37; Ta 2.19 2.10 -0.06; Ta 0.44 -1.95 -2.33; Ta 2.82 -0.98 -0.78; Ta -0.62 -0.09 3.07; Ru -0.06 3.04 -1.11"}, "host_atoms_displaced_over_1_Å_at_the_start": {"Ru": 2, "Ta": 2}, "rise_in_the_cell's_pressure_on_insertion_GPa": 3.35, "estimated_change_at_a_relaxed_volume_eV": {"solution_energy": -0.23, "barrier": -0.01}, "at_the_top": {"neighbours": {"Ru": {"count": 5, "shortest_Å": 2.53, "mean_Å": 2.7}, "Ta": {"count": 6, "shortest_Å": 2.71, "mean_Å": 2.96}}, "charge_e": -0.16, "volume_Å³": 17.7, "moment_μB": 0.0, "atoms_near": "Ru -0.73 -0.61 -2.34; Ru -1.97 0.79 1.65; Ta 0.37 2.65 0.43; Ru 0.81 0.84 2.49; Ru -1.85 1.70 -1.12; Ru 2.36 0.05 -1.46; Ta 0.95 -2.41 -1.02; Ta -0.24 -1.59 2.35; Ta 2.46 -0.81 1.25; Ta -2.81 -0.99 -0.31; Ta 0.22 1.87 -2.97"}, "moving_most_across_the_top": "Ta, 3.0 Å from the guest", "at_the_end": {"neighbours": {"Ru": {"count": 5, "shortest_Å": 2.64, "mean_Å": 2.81}, "Ta": {"count": 6, "shortest_Å": 2.7, "mean_Å": 2.84}}, "charge_e": -0.35, "volume_Å³": 18.3, "moment_μB": 0.0}, "jump_Å": 2.27, "neighbours_left_behind": 5, "other_atoms_that_moved_over_1_Å": ["Ta 2.5", "Ru 2.3", "Ru 1.8", "Ta 1.7", "Ta 1.5", "Ta 1.3", "Ru 1.1", "Ru 1.0"], "band": [[0.0, 0.0], [0.1, 0.31], [0.2, 0.78], [0.7, 0.88], [1.3, 0.78], [1.9, 0.9], [2.4, 1.3], [2.5, 1.23], [2.5, 1.2], [2.3, 0.91], [2.3]], "other_bands'_tops_eV": ["3.12", "1.67 (unfinished)", "3.90 (unfinished)", "4.45 (unfinished)"], "moved_with_spin": false, "rise_in_the_cell's_pressure_from_start_to_top_GPa": 0.08}}, {"cell": 3, "doubts": ["Some of these results are doubtful; see the notes after them."], "solution_energy_eV": {"r²SCAN": 1.14, "PBEsol": 1.15, "RPBE": 1.14}, "barrier_eV": {"r²SCAN": 0.51, "PBEsol": 0.6, "RPBE": 0.5}, "top_over_the_element_eV": {"r²SCAN": 1.65, "PBEsol": 1.75, "RPBE": 1.64}, "end_over_start_eV": {"r²SCAN": 0.58, "PBEsol": 0.54, "RPBE": 0.58}, "log10_of_the_hop's_rate_per_s": {"100 °C": {"r²SCAN": 6.0, "PBEsol": 4.8, "RPBE": 6.1, "spread": 1.3}, "400 °C": {"r²SCAN": 9.3, "PBEsol": 8.6, "RPBE": 9.4, "spread": 0.8}}, "in_r²SCAN": {"start's_distance_from_the_void_Å": 0.8, "at_the_start": {"neighbours": {"Ru": {"count": 5, "shortest_Å": 2.51, "mean_Å": 2.6}, "Ta": {"count": 5, "shortest_Å": 2.76, "mean_Å": 2.9}}, "charge_e": 0.0, "volume_Å³": 16.5, "moment_μB": 0.0, "atoms_near": "Ru -0.67 0.28 -2.40; Ru 2.20 -1.01 0.66; Ru -1.17 1.69 1.55; Ru -0.57 -2.30 1.06; Ta 0.15 2.71 -0.51; Ta 0.81 0.35 2.64; Ru 2.16 0.78 -1.60; Ta 0.19 -2.26 -1.68; Ta -2.82 0.39 -0.43; Ta -2.01 -0.55 2.52"}, "host_atoms_displaced_over_1_Å_at_the_start": {"Ru": 1, "Ta": 1}, "rise_in_the_cell's_pressure_on_insertion_GPa": 3.83, "estimated_change_at_a_relaxed_volume_eV": {"solution_energy": -0.29, "barrier": -0.01}, "at_the_top": {"neighbours": {"Ru": {"count": 4, "shortest_Å": 2.45, "mean_Å": 2.66}, "Ta": {"count": 6, "shortest_Å": 2.64, "mean_Å": 3.01}}, "charge_e": -0.09, "volume_Å³": 17.7, "moment_μB": 0.0, "atoms_near": "Ru 0.96 -2.24 -0.26; Ru -2.35 0.13 1.01; Ru 1.23 0.29 -2.27; Ta -1.07 2.22 -0.97; Ta -0.38 -0.94 2.56; Ta 2.15 1.74 0.15; Ru -2.10 -0.07 -2.18; Ta -1.56 -2.47 -1.44; Ta 2.49 -0.97 1.86; Ru 3.23 -0.50 -0.64; Ta 0.05 2.91 1.71; Ru 1.40 1.07 2.92"}, "moving_most_across_the_top": "the guest", "at_the_end": {"neighbours": {"Ru": {"count": 4, "shortest_Å": 2.55, "mean_Å": 2.65}, "Ta": {"count": 5, "shortest_Å": 2.7, "mean_Å": 2.82}}, "charge_e": -0.18, "volume_Å³": 17.5, "moment_μB": 0.0}, "jump_Å": 2.22, "neighbours_left_behind": 5, "other_atoms_that_moved_over_1_Å": ["Ta 1.2", "Ta 1.0"], "band": [[0.0, 0.0], [0.2, 0.3], [0.5, 0.24], [1.0, 0.15], [1.0, 0.37], [1.5], [2.2, 0.53]], "other_bands'_tops_eV": ["1.21", "0.90 (unfinished)", "1.00 (unfinished)", "1.13 (unfinished)"], "moved_with_spin": false, "rise_in_the_cell's_pressure_from_start_to_top_GPa": 0.05}, "notes_on_the_results": {"doubts": ["The end lies under 0.05 eV below the top, on the band or in the single points, so the guest may fall straight back."]}}], "run_times": ["a search for paths on the learned potential PET-MAD-S 1.6 (101 atoms): 2,795 s on 16 vCPUs (Intel Xeon).", "r²SCAN relaxations and elastic bands in our DFT code, for a guest in a void, 10 runs (101 atoms): 1,128 to 8,007 s each on 16 vCPUs (AMD EPYC, AMD EPYC 9755, AMD EPYC 9R45, Intel Xeon, Intel Xeon 6975P-C).", "searches for saddles and their ends with a learned potential, and not DFT, 7 runs (101 atoms): 58 to 131 s each on one shared H100.", "searches for lower electronic states, and single points in r²SCAN, PBEsol and RPBE, in our DFT code, 6 runs (101 atoms): 147 to 183 s each on one H100.", "r²SCAN relaxations and elastic bands in our DFT code, for a guest in a void, 5 runs (101 atoms): 102 to 200 s each on one H100.", "a search for paths on the learned potential PET-MAD-S 1.6, 2 runs (101 atoms): 2,014 to 2,610 s each on 4 vCPUs (AMD EPYC).", "r²SCAN relaxation of an element's crystal in our DFT code (2 atoms): 33 s on 8 vCPUs (AMD EPYC).", "PBEsol relaxation of an element's crystal in our DFT code (2 atoms): 26 s on 8 vCPUs (AMD EPYC).", "RPBE relaxation of an element's crystal in our DFT code (2 atoms): 28 s on 8 vCPUs (AMD EPYC).", "searches for lower electronic states, and single points in r²SCAN, PBEsol and RPBE, in our DFT code, 3 runs (100 atoms): 46 to 56 s each on one H200."]}